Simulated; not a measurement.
{"formula": "ZrNiBi", "space_group": "F-43m", "property": "surface energy and work function", "of": {"face": "(1 0 0)", "terminations": ["Ni, with ZrBi at 1.56 Å beneath it as cut", "ZrBi, with Ni at 1.56 Å beneath it as cut"]}, "method": {"name": "r²SCAN on a slab", "program": "dft", "known_error": "In our r²SCAN tests, work functions were 0.2 eV too low on average and up to 0.7 (37 faces of 16 crystals), and five elements' mean surface energies within 21% of measurement; compounds' are untested."}, "notes": ["The slab has no spin, so any moment that Ni would take up at the face is left out.", "The surface stress is rough: in our test on one face of a metal, it went from 0.8 to 1.9 N/m with the mesh and the thickness.", "The cut breaks 10.3 Ni–Bi (2.70 Å), 10.3 Zr–Bi (3.12 Å) and 10.3 Zr–Ni (2.70 Å) bonds per nm², for the two new faces together.", "The slab's two sides differ, so its energy and stress are their means, and any pair of numbers is in the order of the terminations.", "The slab is bare and stoichiometric. A learned potential (PET-OMat) chose its cut and starting positions, from which r²SCAN relaxed it, with its middle held. A reconstruction may have been missed, and no other thickness was tried.", "The values leave out spin–orbit coupling.", "The remaining notes are on the crystal's structure and ground state.", "A real form can lie above another if it is made at high pressure or temperature. DFT can also misrank two forms, as r²SCAN puts rutile above anatase, and hcp Co above bcc."], "values": {"mean_surface_energy_J_per_m2": 1.16, "work_function_eV": [4.04, 3.62], "mean_tensile_surface_stress_averaged_over_directions_N_per_m": 0.6, "outer_atoms_move_out_from_slab_middle_A": [{"Ni": -0.33}, {"Zr": -0.28, "Bi": 0.29}]}, "structure": {"cell": {"a": 6.24}, "sites": [["Zr", "4a", 0, 0, 0], ["Ni", "4c", 0.25, 0.25, 0.25], ["Bi", "4b", 0.5, 0.5, 0.5]], "relaxed_in": "r²SCAN", "starting_structure": "a calculated one from the Materials Project", "slab": {"atoms": 30, "thickness_A": 15.6, "surface_cell": {"a": 6.24, "b": 6.24, "gamma": 90.0}}}, "ground_state": {"method": "r²SCAN", "program": "dft", "energy_above_hull_meV_per_atom": 88, "magnetic_order": "none"}, "notes_on_the_results": {"notes": ["Relaxing doubles the face's cell.", "Another cut of this face gives 1.02 J/m².", "The remaining notes are on the crystal's structure and ground state.", "Another structure of this formula, one from Alexandria in space group Pmma, lies 43 meV per atom below the crystal."]}, "run_times": {"this_property": ["The learned potential PET-OMat, first guess at the structure, which DFT may not use (3 atoms): 9 s on 4 vCPUs (AMD EPYC).", "The learned potential PET-OMat, screening and relaxations of candidate slabs, 3 runs (at most 112 atoms): from 26 s (1 face) to 2.2 min (7 faces) on 16 vCPUs (AMD EPYC), summing to 3.2 min.", "r²SCAN relaxation in a fixed cell, 4 runs (cell with vacuum): from 14 s (12 atoms, 81 k-points, 4 steps) to 74 s (30 atoms, 36 k-points, 5 steps) on 16 vCPUs (AMD EPYC), summing to 3.0 min.", "r²SCAN single point, 3 runs (cell with vacuum): from 47 s to 51 s (both of those: 30 atoms, 81 k-points) on 16 vCPUs (AMD EPYC), summing to 2.4 min.", "r²SCAN single point, 4 runs: from 26 s (12 atoms, 169 k-points, cell with vacuum) to 1.7 min (3 atoms, 3,510 k-points) on 4 vCPUs (AMD EPYC), summing to 3.6 min.", "Together these used 2.6 vCPU-hours.", "These runs were for 4 cuts of its faces together."]}}